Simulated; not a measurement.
{"step": "Si–Si + H₂O → Si–OH + H–Si", "site": "a vacancy of O", "place": "1.8 Å into the amorphous SiO₂ from interface 1, orthorhombic Hf₀.₅Zr₀.₅O₂(100) under amorphous SiO₂", "stack": "orthorhombic Hf₀.₅Zr₀.₅O₂(100) on amorphous SiO₂", "series": ["the reactions of one O vacancy (at O254, a vacancy of O) in a stack of orthorhombic Hf₀.₅Zr₀.₅O₂(100) on amorphous SiO₂, by the reagent", "the step Si–Si + H₂O → Si–OH + H–Si, at the O vacancy of amorphous SiO₂ in a stack of orthorhombic Hf₀.₅Zr₀.₅O₂(100) on amorphous SiO₂, by its depth at interface 1, orthorhombic Hf₀.₅Zr₀.₅O₂(100) under amorphous SiO₂", "Si–Si + H₂O → Si–OH + H–Si, at the vacancy that O254 leaves in a stack of orthorhombic HfO₂(100) on amorphous SiO₂, and in stacks of the same bonding, by the share of Zr among Hf and Zr"], "model": "The clean cell has 261 atoms and is 11.3 × 11.3 Å in the plane. It repeats 13 Å of orthorhombic Hf₀.₅Zr₀.₅O₂ and 13 Å of amorphous SiO₂, with no vacuum. The periodic stack has 13 Å of orthorhombic Hf₀.₅Zr₀.₅O₂(100), at its own lattice, and 13 Å of amorphous SiO₂, with two abrupt interfaces and no hydrogen. The crystal's longest axis is normal to the interfaces, so it is polarised along them, and not across them. The glass was melted and quenched between the crystal's faces, with springs to keep the crystal whole, on the learned potential NEP89, and then annealed on the learned potential PET-MAD, while a restraint kept the layers from polarising along the normal. This one was chosen from 8 that r²SCAN relaxed, by their energies, gaps, built-in fields and odd coordinations. It was made with Hf, of which Zr then replaced half, in an ordered pattern. r²SCAN aged it by keeping whichever of 252 local disturbances lowered it, and relaxed its atoms and its period. It is one model of many possible local structures.", "method": "Plane-wave PAW DFT in our DFT code, with waves that fade out about a cutoff of 510 eV and end at 561, the one k-point (¼, ¼, ¼) and 0.01 eV of Gaussian smearing. A model of springs sketched routes for this step, with its possible partners and the sides from which they meet. PET-MAD and another learned potential followed those, and proposed 8 routes. The meta-GGA r²SCAN took a single point at each one's top, and relaxed the ends of each, with all atoms free in a fixed lattice. It ran a climbing-image nudged elastic band of five inner images on 2 of them, and the one with about the lowest top is given, with a preference for the named bonds and for low ends. The screened hybrid HSE06 then relaxed that route's ends and band again. The values in the double range-separated hybrid HISS are single points on HSE06's structures. The values in r²SCAN+rVV10 and the GGA RPBE are single points on r²SCAN's structures. The periodic images of each stage's fitted dipole are removed by this study's own model of layered dielectrics. Every functional's start, top and end were solved with a search for lower electronic states. This is one step at one site of one model, and another mechanism can be lower. The energies have no vibrations, tunnelling or temperature.", "known_errors": "Against 10 measured activation energies of H₂'s reaction with dangling bonds and of the H's loss, with zero-point terms, HSE06 was 0.35 eV off on average (16% of their size). That missed our marks, but beat predicting no change between like cases. The others' mean misses were: HISS 0.36 eV (17%), r²SCAN 0.39 eV (18%). At the Si and Ge of a channel, its barriers counted from H₂ in the gas were on average 0.33 eV too low (21%), and its energies to free an H atom 0.48 eV too high (18%). Some of the measured barriers count from H₂ dissolved in the oxide, which could move that first error by 0.1 eV (6%) either way. Those are all in Si, SiGe, SiC or SiO₂, and no other material's, passivant's or step's energy was checked. In 162 cases drawn at random, a wider search from another seed found a top over 0.1 eV lower in r²SCAN for 11, by up to 1.05 eV (65% of its barrier). In 124 cases, VASP's r²SCAN barrier on the same structures differed by 0.01 eV on average (0.9%). A site alone was relaxed once from the clean stack's structure, with no search for lower forms. ", "notes": ["In r²SCAN the step between the relaxed ends differs from its name, as Si169–H264 also forms.", "The two paths differ in whether Si169–H264 changes, so some of the functionals' spread may come from that."], "conventions": "The reaction energy is the end's less the start's. Each is this route's own local minimum, with the reactants or the products side by side, and their lowest form can lie well under it. Atoms keep their numbers in the clean stack, but for added ones and the site's own H, which follow those, and z runs across the layers. Each near atom is given in one periodic image, so a bond may cross the cell's edge. An IAO charge is an atom's charge in our DFT code's intrinsic atomic orbitals.", "bonds_in_HSE06": {"broken": ["Hf46–O262", "Si162–Si169", "O262–H264"], "formed": ["Hf46–O98", "Hf49–O250", "Si162–H264", "Si169–O262"]}, "barrier_eV": {"HSE06": 2.22, "HISS": 2.31, "r²SCAN": 2.13, "r²SCAN+rVV10": 2.16, "RPBE": 2.22}, "reverse_barrier_eV": {"HSE06": 1.88, "HISS": 2.06, "r²SCAN": 1.81, "r²SCAN+rVV10": 1.79, "RPBE": 1.45}, "reaction_energy_eV": {"HSE06": 0.34, "HISS": 0.25, "r²SCAN": 0.32, "r²SCAN+rVV10": 0.36, "RPBE": 0.77}, "eV over the neutral site alone and H₂O in the gas": {"start": {"HSE06": -0.48, "HISS": -0.59, "r²SCAN": -0.75, "r²SCAN+rVV10": -1.01, "RPBE": 0.04}, "top": {"HSE06": 1.74, "HISS": 1.71, "r²SCAN": 1.38, "r²SCAN+rVV10": 1.14, "RPBE": 2.26}, "end": {"HSE06": -0.14, "HISS": -0.34, "r²SCAN": -0.43, "r²SCAN+rVV10": -0.65, "RPBE": 0.81}}, "agreement_of_the_functionals": {"spread_of_the_barrier": "0.18 eV, or 8% of HSE06's barrier", "all_give_the_reaction_energy_one_sign": true}, "paths": {"HSE06": {"distance_along_it_angstrom": [0.0, 1.52, 2.58, 4.12, 5.58, 6.79, 8.18], "uncorrected_energy_eV": [0.0, 0.14, 0.16, 2.23, 0.63, 0.52, 0.35], "lengths_angstrom": {"Hf46–O98": [2.84, 2.93, 2.95, 2.93, 2.75, 2.5, 2.41], "Hf46–O262": [2.38, 2.36, 2.35, 2.13, 2.3, 2.63, 3.55], "Hf49–O250": [3.04, 3.07, 3.08, 3.07, 2.98, 2.67, 2.64], "Si162–Si169": [2.4, 2.41, 2.44, 2.81, 2.95, 3.08, 3.19], "Si162–H264": [3.56, 2.58, 2.32, 1.69, 1.56, 1.51, 1.46], "Si169–O262": [2.66, 2.92, 2.78, 2.42, 1.75, 1.68, 1.63], "O262–H264": [0.98, 0.97, 0.97, 1.46, 2.28, 2.31, 2.31]}}, "r²SCAN": {"distance_along_it_angstrom": [0.0, 1.39, 2.9, 3.85, 5.25, 7.05, 9.08], "uncorrected_energy_eV": [0.0, 0.15, 0.02, 0.25, 2.14, 0.49, 0.33], "lengths_angstrom": {"Hf46–O98": [2.9, 2.97, 2.94, 2.97, 2.98, 2.76, 2.45], "Hf46–O262": [2.36, 2.36, 2.37, 2.35, 2.13, 2.37, 3.53], "Hf49–O250": [3.06, 3.08, 3.1, 3.07, 3.08, 2.87, 2.61], "Si162–Si169": [2.39, 2.4, 2.39, 2.45, 2.8, 2.97, 3.16], "Si162–H264": [3.53, 2.58, 2.62, 2.25, 1.68, 1.55, 1.47], "Si169–O262": [2.71, 2.93, 2.73, 2.7, 2.47, 1.73, 1.64], "Si169–H264": [3.22, 2.92, 3.14, 2.59, 1.63, 1.64, 1.8], "O262–H264": [0.98, 0.97, 0.97, 0.97, 1.48, 2.32, 2.31]}}}, "hydrogen's_vibrations_in_r²SCAN": {"moving_atoms_with_all_others_held": ["H264"], "harmonic_modes_per_cm": {"start": [587, 1224, 3418], "top": ["962i", 951, 1983], "end": [769, 1030, 2366]}, "zero_point_energy_to_add_eV": {"barrier": {"H": -0.142, "D": -0.101}, "reverse_barrier": {"H": -0.076, "D": -0.054}, "reaction_energy": {"H": -0.066, "D": -0.047}}}, "rates": {"about": "Estimates as (kT/h) exp(−barrier/kT), with any zero-point term above, and with no entropy or tunnelling. They are for atoms that already lie as at that end, so the supply of a reactant isn't in them. A barrier under 0.15 eV has none, nor has a path with no top between its ends, or an end that is held or that lies over a dip. The isotope ratio is from the harmonic partition functions of the modes above. An error of 0.1 eV is a factor of 18 at 125 °C, and of 6 at 400 °C.", "forward at 125 °C": {"log10_per_second": {"HSE06": -13.4, "HISS": -14.5, "r²SCAN": -12.2, "r²SCAN+rVV10": -12.6, "RPBE": -13.4}, "spread_in_decades": 2.3, "rate_over_that_with_D_for_every_moving_H": 3.7}, "forward at 400 °C": {"log10_per_second": {"HSE06": -2.4, "HISS": -3.1, "r²SCAN": -1.7, "r²SCAN+rVV10": -2.0, "RPBE": -2.4}, "spread_in_decades": 1.4, "rate_over_that_with_D_for_every_moving_H": 2.3}, "reverse at 125 °C": {"log10_per_second": {"HSE06": -9.9, "HISS": -12.2, "r²SCAN": -9.0, "r²SCAN+rVV10": -8.8, "RPBE": -4.5}, "spread_in_decades": 7.7, "rate_over_that_with_D_for_every_moving_H": 2.1}, "reverse at 400 °C": {"log10_per_second": {"HSE06": -0.4, "HISS": -1.7, "r²SCAN": 0.2, "r²SCAN+rVV10": 0.3, "RPBE": 2.9}, "spread_in_decades": 4.6, "rate_over_that_with_D_for_every_moving_H": 1.7}}, "electrons_in_HSE06": {"gap of orthorhombic Hf₀.₅Zr₀.₅O₂, eV": 5.57, "start": {"iao_charges": {"O262": -0.7, "H263": 0.42, "H264": 0.4, "Si169": 1.29, "Si162": 1.42}}, "top": {"iao_charges": {"O262": -0.81, "H263": 0.41, "H264": 0.03, "Si169": 1.53, "Si162": 1.61}}, "end": {"iao_charges": {"O262": -0.81, "H263": 0.4, "H264": -0.23, "Si169": 1.7, "Si162": 1.65}}}, "ends_in_HSE06": {"start": [{"atom": "O262", "bonds_angstrom": {"H263": 0.965, "H264": 0.975, "Hf46": 2.379}, "bond_angles_degrees": [104.9, 116.8, 118.8]}, {"atom": "H263", "bonds_angstrom": {"O262": 0.965}}, {"atom": "H264", "bonds_angstrom": {"O262": 0.975}}, {"atom": "Si169", "bonds_angstrom": {"O233": 1.629, "O214": 1.647, "O242": 1.719, "Si162": 2.4}, "bond_angles_degrees": [95.8, 97.8, 104.0, 106.3, 113.2, 133.4]}, {"atom": "Si162", "bonds_angstrom": {"O209": 1.622, "O235": 1.623, "O210": 1.647, "Si169": 2.4}, "bond_angles_degrees": [102.6, 106.7, 107.0, 112.9, 113.6, 113.6]}], "end": [{"atom": "O262", "bonds_angstrom": {"H263": 0.966, "Si169": 1.625}, "bond_angles_degrees": [126.5]}, {"atom": "H263", "bonds_angstrom": {"O262": 0.966}}, {"atom": "H264", "bonds_angstrom": {"Si162": 1.462}}, {"atom": "Si169", "bonds_angstrom": {"O233": 1.613, "O262": 1.625, "O214": 1.626, "O242": 1.708}, "bond_angles_degrees": [92.6, 94.1, 96.3, 110.1, 111.1, 148.4]}, {"atom": "Si162", "bonds_angstrom": {"H264": 1.462, "O235": 1.589, "O209": 1.608, "O210": 1.643}, "bond_angles_degrees": [102.2, 105.6, 107.4, 107.9, 110.1, 123.1]}]}, "near_atoms_in_HSE06_angstrom": {"start": {"H264": [-2.07, -0.05, -0.86], "O262": [-1.31, -0.66, -0.77], "Si169": [1.05, 0.55, -0.89], "Si162": [0.72, -0.23, 1.35], "H263": [-1.52, -1.21, -0.01], "O210": [-0.87, -0.29, 1.8], "O233": [1.14, -0.78, -1.83], "O214": [0.28, 1.65, -1.84], "O235": [1.15, -1.8, 1.38], "O209": [1.48, 0.67, 2.46], "O242": [2.66, 1.08, -1.19], "Hf46": [-0.53, -1.79, -2.72], "O213": [-1.81, 2.81, 0.96], "O241": [-3.03, 1.51, -1.25], "Si182": [-1.59, 0.02, 3.23], "O121": [-1.41, -0.08, -3.43], "O194": [0.34, 2.98, 2.47], "O141": [3.74, 0.18, 0.95], "Si185": [0.73, 1.73, 3.43], "Zr41": [-1.47, 2.01, -3.03], "O135": [1.54, 3.61, -0.7], "Si165": [-2.71, 2.91, -0.38], "O243": [-2.13, -2.76, -2.14], "Si186": [1.21, -2.92, 2.58], "Si154": [3.98, 1.34, -0.15], "O232": [-1.43, -3.89, 0.55], "O190": [-1.78, 3.55, -1.56], "Zr44": [2.94, -0.65, -2.99], "Hf50": [1.94, 2.98, -2.61], "O202": [1.43, -2.07, 3.94], "O197": [-4.38, -0.98, -1.42], "O250": [4.31, -1.13, -1.58], "O98": [-2.48, -2.35, -4.71], "Hf49": [4.03, -4.09, -2.21]}, "top, those over 0.1 Å from the start": {"H264": [0.0, 0.0, 0.0], "O262": [-1.01, -0.61, -0.85], "Si169": [1.08, 0.59, -1.07], "Si162": [0.62, -0.41, 1.52], "H263": [-1.9, -0.51, -0.5], "O210": [-0.93, -0.45, 1.92], "O233": [1.24, -0.78, -1.87], "O214": [0.32, 1.72, -1.93], "O235": [1.16, -1.9, 1.4], "Hf46": [-0.57, -1.74, -2.6], "O241": [-3.1, 1.57, -1.3], "Si182": [-1.65, -0.03, 3.32], "Si186": [1.22, -3.03, 2.61]}, "end, those over 0.1 Å from the start": {"H264": [1.22, -0.07, 0.4], "O262": [-0.69, 0.84, -0.5], "Si169": [0.76, 0.71, -1.21], "Si162": [0.81, -0.6, 1.7], "H263": [-1.01, 0.34, 0.26], "O210": [-0.82, -0.51, 1.86], "O233": [0.93, -0.72, -1.94], "O214": [0.41, 1.85, -2.31], "O235": [1.19, -2.14, 1.56], "O209": [1.48, 0.37, 2.79], "O242": [2.44, 1.02, -1.16], "Hf46": [-0.63, -1.81, -2.87], "O213": [-2.04, 2.75, 1.0], "O241": [-3.29, 1.66, -1.33], "Si182": [-1.68, -0.16, 3.21], "O194": [0.23, 2.63, 2.36], "O141": [3.63, 0.08, 0.98], "Si185": [0.6, 1.54, 3.52], "Si165": [-2.84, 2.96, -0.4], "O243": [-2.19, -2.42, -1.91], "Si186": [1.27, -3.27, 2.73], "Si154": [3.79, 1.21, -0.17], "O232": [-1.36, -4.01, 0.63], "Hf50": [2.02, 3.1, -2.73], "O202": [1.5, -2.34, 4.04], "O197": [-4.55, -0.93, -1.45], "O250": [4.12, -1.42, -1.54], "O98": [-2.29, -2.27, -4.55], "Hf49": [4.01, -3.98, -2.16]}}, "other_routes_in_r²SCAN": ["Its top lies 0.00 eV over the given one's, and in it Si169–H264 also forms."], "run_times": ["r²SCAN relaxation in our DFT code (261 atoms): 148 s on 16 vCPUs (AMD EPYC).", "r²SCAN single point with a search for lower states in our DFT code, 2 runs (260 to 261 atoms): 239 to 676 s each on 16 vCPUs (AMD EPYC, AMD EPYC 9755).", "sketches of the reaction's routes from a model of springs: 4 s on 2 vCPUs (AMD EPYC).", "searches for saddles and their ends with a learned potential, and not DFT (263 atoms): 81 s on one shared H100.", "r²SCAN single point in our DFT code, 8 runs (263 atoms): 54 to 135 s each on 16 vCPUs (AMD EPYC, Intel Xeon).", "r²SCAN relaxation of a reaction's end in our DFT code, 9 runs (260 to 263 atoms): 213 to 547 s each on 16 vCPUs (AMD EPYC, Intel Xeon, Intel Xeon 6975P-C).", "r²SCAN relaxation of a reaction's end in our DFT code, 8 runs (263 atoms): 16 to 25 s each on one H100.", "search of the reaction's routes with the learned potential PET-MAD (263 atoms): 1,173 s on 16 vCPUs (Intel Xeon).", "r²SCAN elastic band in our DFT code, 2 runs (263 atoms): 62 to 66 s each on one H100.", "r²SCAN single point with a search for lower states in our DFT code, 3 runs (263 atoms): 17 to 18 s each on one H100.", "HSE06 relaxation in our DFT code (261 atoms): 552 s on 16 vCPUs (AMD EPYC).", "HSE06 single point with a search for lower states in our DFT code (261 atoms): 51 s on one H200.", "HSE06 relaxation of a reaction's end in our DFT code, 3 runs (260 to 263 atoms): 22 to 32 s each on one H100.", "HSE06 elastic band in our DFT code (263 atoms): 170 s on one H100.", "HSE06 single point with a search for lower states in our DFT code, 4 runs (260 to 263 atoms): 54 to 58 s each on one H100.", "HISS single point with a search for lower states in our DFT code, 5 runs (260 to 263 atoms): 72 to 90 s each on one H100.", "RPBE single point with a search for lower states in our DFT code, 3 runs (263 atoms): 12 to 20 s each on one H100.", "RPBE single point with a search for lower states in our DFT code, 2 runs (260 to 261 atoms): 141 to 232 s each on 16 vCPUs (AMD EPYC).", "r²SCAN+rVV10 single point with a search for lower states in our DFT code, 3 runs (263 atoms): 13 to 23 s each on one H100.", "r²SCAN+rVV10 single point with a search for lower states in our DFT code, 2 runs (260 to 261 atoms): 174 to 335 s each on 16 vCPUs (AMD EPYC, Intel Xeon).", "r²SCAN displacements of hydrogen in our DFT code, 3 runs (263 atoms): 196 to 304 s each on 16 vCPUs (AMD EPYC)."]}